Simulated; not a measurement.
{"formula": "PaSBr3", "space_group": "C2/m", "property": "spin–orbit splittings at the band edges", "method": {"name": "r²SCAN with spin–orbit coupling", "program": "dft", "known_error": "In our tests on 11 semiconductors with no atom heavier than tellurium, r²SCAN's split-off energies were typically 5% under the measured ones (in Carrier and Wei, arXiv:cond-mat/0403409), while its gaps are usually too narrow, and its spin splittings have had only one test against measurement (Sakano et al., arXiv:1205.3005)."}, "notes": ["The bands, and so the gap, were made self-consistent with spin–orbit coupling, with no atom moved.", "The crystal has an inversion, which with time reversal keeps every level twofold, so no band's spins are split.", "Coordinates of k are in the reciprocal axes of the conventional cell.", "The remaining notes are on the crystal's structure and ground state.", "Few compounds of Pa have been made, so a missing competing phase is likelier than usual.", "Where empty 5f levels set the gap, that in r²SCAN+rVV10 can be far narrower than a hybrid functional's, and we haven't tested it against measurement.", "With spin–orbit coupling a gap in r²SCAN+rVV10 is usually too narrow, so it needn't be nearer the real one than the gap without."], "caution": "The crystal's structure or ground state is in some doubt; see the notes after the results.", "structure": {"cell": {"a": 10.889, "b": 8.76, "c": 8.654, "beta": 133.48}, "sites": [["Pa", "4i", 0.1525, 0, 0.4438], ["S", "4i", 0.1664, 0, 0.7494], ["Br", "4i", 0.2318, 0, 0.2111], ["Br", "8j", 0.0471, 0.3038, 0.2696]], "relaxed_in": "r²SCAN+rVV10", "starting_structure": "a calculated one from the Alexandria database"}, "values": {"r²SCAN_gap_without_the_coupling_eV": 1.74, "r²SCAN_gap_with_the_coupling_eV": 1.48, "valence_top_at": "near k = (0.12, 0, −0.02)", "conduction_bottom_at": "near k = (0.58, 0, −0.71)", "valence_spin_splitting_meV": 0, "valence_spin_splitting_coefficient_α_eV_Å": 0, "conduction_spin_splitting_meV": 0, "conduction_spin_splitting_coefficient_α_eV_Å": 0}, "ground_state": {"method": "r²SCAN+rVV10", "program": "dft", "energy_above_hull_meV_per_atom": 39, "magnetic_order": "none"}, "notes_on_the_results": {"notes": ["Without the coupling, neither edge is a threefold level that lies clear of the other bands, so no split-off energy is given.", "The remaining notes are on the crystal's structure and ground state.", "The crystal's relaxation moved far from the starting structure."]}, "run_times": {"this_property": ["r²SCAN single point, 2 runs (10 atoms): 10 s (36 k-points) and 19 s (144 k-points) on 4 vCPUs (Intel Xeon).", "r²SCAN single point with band energies (10 atoms, 36 k-points, bands at 76 k-points): 6 s on 16 vCPUs (AMD EPYC).", "r²SCAN single point with band energies, 2 runs (10 atoms, 36 k-points): 15 s (bands at 25 k-points) and 20 s (bands at 45 k-points) on 4 vCPUs.", "r²SCAN+SOC single point with band energies (10 atoms, 36 k-points, with a search for the band edges over many further k-points): 6 s on 16 vCPUs (AMD EPYC).", "Together these used 7.5 vCPU-minutes."]}}